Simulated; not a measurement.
{"formula": "LiCeIn2Cl6", "space_group": "C2/m", "property": "effective masses", "method": {"name": "r²SCAN+U without spin–orbit coupling or phonons, as the bare bands' conductivity masses, averaged over each edge's carriers at 300 K", "program": "The DFT code and BoltzTraP2 26.3.1"}, "notes": ["A carrier's mass is the harmonic mean over directions.", "The distance to the next band is the least at one k-point, among the states within 0.1 eV of the edge.", "A density-of-states mass is that of one band with both spins which would hold as many carriers.", "Spin–orbit coupling on its heavy atoms can change the masses markedly.", "The moments are held in their order, which a real crystal may have lost at 300 K. Another order, even of nearly the same energy, can halve or double a heavy mass.", "Values are capped at 50 mₑ. A heavier mass is only rough, and the interpolation's noise can make it far too light.", "These masses can depend strongly on the U, and with the same U two codes differed by a quarter in one of our tests. Real carriers in such a crystal may hop as small polarons, which are left out.", "Coordinates of k are in the reciprocal axes of the conventional cell.", "The remaining notes are on the crystal's structure and ground state.", "In our tests on UO₂, CeO₂ and CeF₃, the gap in r²SCAN+U was about 1 to 3 eV too narrow (against the measured gaps in Chen and Kaltsoyannis, J. Phys. Chem. C 126, 11426, 2022; Lukens et al., Chemical Science, 2023; and Itoh et al., Journal of Luminescence, 2009).", "r²SCAN+U can choose the wrong magnetic order, or give one to a crystal that really has none."], "caution": "Some of these results are doubtful; see the notes after them.", "values": {"electron_mass_mₑ": "over 50", "electron_masses_by_direction_mₑ": {"at 23° from the normal to the ab plane": "over 50", "along b": "over 50", "at 3° from [10−1]": "over 50"}, "electron_density_of_states_mass_mₑ": 21, "effective_density_of_conduction_states_at_300_K_per_cm3": 2.4e+21, "conduction_bottom_at": "zone-boundary point k = (0, 0, 0.5)", "distance_to_the_next_conduction_band_of_its_spin_eV": 0.0, "distance_to_the_conduction_bottom_of_the_other_spin_eV": 0.38, "hole_mass_mₑ": "over 50", "hole_masses_by_direction_mₑ": {"along b": "over 50", "at 9° from a": "over 50", "at 9° from the normal to the ab plane": "over 50"}, "hole_density_of_states_mass_mₑ": 19, "effective_density_of_valence_states_at_300_K_per_cm3": 2.1e+21, "valence_top_at": "Γ", "distance_to_the_next_valence_band_of_its_spin_eV": 0.9, "distance_to_the_valence_top_of_the_other_spin_eV": 0.92}, "structure": {"cell": {"a": 12.562, "b": 7.315, "c": 7.562, "beta": 125.35}, "sites": [["Li", "2a", 0, 0, 0], ["Ce", "2d", 0, 0.5, 0.5], ["In", "4i", 0.2615, 0, 0.7887], ["Cl", "4i", 0.2393, 0, 0.3264], ["Cl", "8j", 0.0531, 0.2451, 0.8119]], "relaxed_in": "r²SCAN+U (U = 1 eV on Ce)", "starting_structure": "a calculated one from the Alexandria database"}, "ground_state": {"method": "r²SCAN+U", "program": "dft", "energy_above_hull_meV_per_atom": 44, "magnetic_order": "ferromagnetic", "kind_of_order_is_decided_in_this_method": false}, "notes_on_the_results": {"notes": ["Electrons, whose edge lies at the zone-boundary point k = (0, 0, 0.5): 50 mₑ at 23° from the normal to the ab plane, 60 along b and 140 at 3° from [10−1], with a harmonic mean of 69. Their density-of-states mass, that of one band with both spins which would hold as many carriers as all their valleys do, is 21.2 mₑ. At the edge's own wavevector, the next band of its spin lies 0.07 eV higher. Among the states within 0.1 eV of the edge, that vertical distance falls to zero. The other spin's edge lies about 0.38 eV higher.", "Holes, whose edge lies at Γ: 360 mₑ along b, 380 at 9° from a and 860 at 9° from the normal to the ab plane, with a harmonic mean of 450. Their density-of-states mass, that of one band with both spins which would hold as many carriers as all their valleys do, is 19.2 mₑ. At the edge's own wavevector, the next band of its spin lies 1.38 eV lower. Among the states within 0.1 eV of the edge, that vertical distance falls to about 0.90 eV. The other spin's edge lies about 0.92 eV lower.", "HSE06 puts the conduction bottom at zone-boundary point k = (1, 0, 0), so the electrons' masses may differ from these.", "HSE06 puts the valence top at zone-boundary point k = (0.5, 0.5, −0.5), so the holes' masses may differ from these.", "The gap of these bands, 2.12 eV, is well under HSE06's, 3.93, so their edges may be other states than the real ones, or have other shapes.", "The conduction band may be cerium's 4f, which r²SCAN misplaces.", "A check of the slopes at some points suggests that the interpolation makes the electrons about 10% too heavy.", "The remaining notes are on the crystal's structure and ground state.", "The magnetic order is undecided, since the lowest states are too close to rank with confidence. The spins lie 7.3 Å or more apart and hardly couple, so they would be paramagnetic at all but the lowest temperatures."], "on_the_method": {"known_error": "We have no test on magnets or on bands as narrow as its electrons' and holes', whose masses depend strongly on the functional and the U, and whose real carriers often hop as small polarons."}}, "run_times": {"this_property": ["r²SCAN+U single point with band energies, 5 runs (10 atoms, 144 k-points, spin-polarised): from 20 s (bands at 5 k-points) to 99 s (bands at 320 k-points) on 16 vCPUs (Intel Xeon), summing to 4.0 min.", "BoltzTraP2, band interpolation and Boltzmann transport (10 atoms, 6 bands, 80 irreducible k-points): 3 s on 4 vCPUs (AMD EPYC).", "Together these used 64 vCPU-minutes."]}}